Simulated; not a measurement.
{"formula": "BaSr3Si2", "space_group": "Pmc2_1", "property": "quasiparticle band gap", "method": {"name": "G₀W₀ from r²SCAN, without phonons or spin–orbit coupling, but for the values that name the coupling", "program": "dft", "known_error": "In our tests on 44 semiconductors without heavy atoms, none an oxide, G₀W₀ from r²SCAN missed the measured band gap by 0.15 eV on average, and was more often too wide."}, "notes": ["For the gap with spin–orbit coupling, each band edge is moved as the coupling moves it in r²SCAN.", "The DFT code gives the quasiparticle levels, and our own scripts extrapolate them in plane waves and k-points and interpolate them onto a denser mesh of k-points."], "caution": "Some of these results are doubtful; see the notes after them.", "values": {"band_gap_eV": 0.64, "gap_type": "direct", "valence_top_at": "Γ", "conduction_bottom_at": "Γ", "least_direct_gap_eV": 0.64, "numerical_error_eV": 0.07, "quasiparticle_weight_at_valence_top": 0.69, "quasiparticle_weight_at_conduction_bottom": 0.71, "gap_between_the_same_states_in_r²SCAN_eV": 0.34, "gap_between_the_same_states_with_bare_exchange_eV": 4.6, "band_gap_with_spin_orbit_eV": 0.64, "least_direct_gap_with_spin_orbit_eV": 0.64}, "structure": {"cell": {"a": 5.198, "b": 9.618, "c": 8.353}, "sites": [["Ba", "2a", 0, 0.0756, 0], ["Sr", "2a", 0, 0.3314, 0.3726], ["Sr", "2b", 0.5, 0.174, 0.6678], ["Sr", "2b", 0.5, 0.4254, 0.0439], ["Si", "2a", 0, 0.3547, 0.7589], ["Si", "2b", 0.5, 0.1516, 0.2786]], "relaxed_in": "r²SCAN", "starting_structure": "a calculated one from the Alexandria database"}, "ground_state": {"method": "r²SCAN", "program": "dft", "energy_above_hull_meV_per_atom": 4, "band_gap_eV": 0.34, "magnetic_order": "none"}, "notes_on_the_results": {"notes": ["Those differ slightly, which adds to the error of any difference between the runs, and can by itself fail a check.", "On 32 k-points, with the screening and the empty bands cut off at 100 eV, G₀W₀'s gap is an unconverged 0.53 eV. Extrapolating the mesh, from 16 and 32 points, changes that by +0.05 eV. Extrapolating the basis, by runs with harder PAW files and cutoffs of up to 260 eV on a coarser mesh, and by a remainder that is fitted to higher cutoffs in small cells, changes it by +0.07 eV. The numerical error is about ±0.07 eV, mostly from the basis.", "Spin–orbit coupling changes r²SCAN's gap by under 0.02 eV."]}, "run_times": {"this_property": ["G₀W₀@r²SCAN quasiparticle energies with their ground state, 2 runs (12 atoms, 996 bands, 100 eV screening cutoff): 40 s (16 k-points) and 3.8 min (32 k-points) on 16 vCPUs.", "G₀W₀@r²SCAN quasiparticle energies with their ground state (12 atoms, 2 k-points, 996 bands, 100 eV screening cutoff): 21 s on 4 vCPUs (Intel Xeon).", "G₀W₀@r²SCAN quasiparticle energies with their ground state (12 atoms, 2 k-points, 1,068 bands, 105 eV screening cutoff): 9.9 min on 4 vCPUs (Intel Xeon).", "G₀W₀@r²SCAN quasiparticle energies with their ground state, 2 runs (12 atoms, 2 k-points): 3.5 min (2,058 bands, 165 eV screening cutoff) and 34 min (4,024 bands, 260 eV screening cutoff) on 16 vCPUs (Intel Xeon).", "r²SCAN single point with band energies (12 atoms, 60 k-points, bands at 7 k-points): 18 s on 4 vCPUs (Intel Xeon).", "r²SCAN+SOC single point with band energies (12 atoms, 54 k-points, with a search for the band edges over many further k-points): 17 s on 16 vCPUs (Intel Xeon).", "Together these used 12 vCPU-hours."]}}